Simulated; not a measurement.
{"formula": "AgInCr4Se8", "space_group": "F-43m", "property": "surface energy and band edges", "of": {"face": "(1 0 0)", "terminations": ["Ag, with 2 Se at 1.20 Å beneath it as cut", "2 Se, with 2 Cr at 0.20 Å beneath it as cut"]}, "method": {"name": "r²SCAN on a slab", "program": "dft"}, "notes": ["The cut breaks 6.9 Cr–Se (2.60 Å) and 3.4 Ag–Se (2.59 Å) bonds per nm², for the two new faces together.", "The slab's two sides differ, so its energy and stress are their means, and any pair of numbers is in the order of the terminations.", "The slab is bare and stoichiometric. A learned potential (PET-OMat) chose its cut.", "The remaining notes are on the crystal's structure and ground state.", "r²SCAN can choose the wrong magnetic order, or give one to a crystal that really has none."], "caution": "Some of these results are doubtful; see the notes after them.", "structure": {"cell": {"a": 10.78}, "sites": [["Ag", "4a", 0, 0, 0], ["In", "4c", 0.25, 0.25, 0.25], ["Cr", "16e", 0.6292, 0.6292, 0.6292], ["Se", "16e", 0.389, 0.389, 0.389], ["Se", "16e", 0.8613, 0.8613, 0.8613]], "relaxed_in": "r²SCAN", "starting_structure": "a calculated one from the Materials Project", "slab": {"atoms": 42, "thickness_A": 16.2, "surface_cell": {"a": 7.62, "b": 7.62, "gamma": 90.0}}}, "values": {"mean_surface_energy_J_per_m2": null, "ionisation_energy_eV": null, "electron_affinity_eV": null}, "ground_state": {"method": "r²SCAN", "program": "dft", "energy_above_hull_meV_per_atom": 0, "magnetic_order": "ferromagnetic"}, "notes_on_the_results": {"notes": ["As cut, the slab seems to have an electric field inside, from a polar cut or from charge that passes between its sides, and it wasn't relaxed. Another termination of this face needn't have one. Such a field tilts a slab's levels, and makes its energy depend on its thickness. So its figures are unreliable, and none is given as a value.", "The remaining notes are on the crystal's structure and ground state.", "The gap depends on the magnetic order: on the k-points of the final runs in r²SCAN, an order with opposed spins at +6.9 meV per Cr has a gap about 0.5 eV wider than the given order's.", "Without a U, the gap in r²SCAN of a compound with moments on an open d shell can be several times too narrow."], "on_the_method": {"known_error": "None applies, since it gives no value."}}, "run_times": {"this_property": ["The learned potential PET-OMat, first guess at the structure, which DFT may not use (14 atoms): 13 s on 4 vCPUs (AMD EPYC).", "The learned potential PET-OMat, screening and relaxations of candidate slabs, 4 runs (at most 96 atoms): from 92 s (1 face) to 2.2 min (7 faces) on 16 vCPUs, summing to 7.4 min.", "r²SCAN single point, 29 runs (spin-polarised): from 39 s (42 atoms, 16 k-points, cell with vacuum) to 40 min (84 atoms, 40 k-points, cell with vacuum) on 16 vCPUs, summing to 3.2 h.", "r²SCAN single point, 8 runs (spin-polarised): from 2.4 min (14 atoms, 176 k-points) to 29 min (14 atoms, 704 k-points) on 4 vCPUs, summing to 59 min.", "r²SCAN single point (56 atoms, 8 k-points, spin-polarised, cell with vacuum): 6 s on one H100 GPU.", "r²SCAN relaxation in a fixed cell (56 atoms, 6 k-points, spin-polarised, cell with vacuum, 5 steps): 7 s on one H100 GPU.", "r²SCAN relaxation in a fixed cell, 10 runs (spin-polarised, cell with vacuum): from 94 s (42 atoms, 9 k-points, 6 steps) to 11 min (70 atoms, 20 k-points, 5 steps) on 16 vCPUs, summing to 49 min.", "r²SCAN single point with band energies, 2 runs (bands at 14 k-points, spin-polarised, cell with vacuum): 15 min (70 atoms, 48 k-points) and 18 min (84 atoms, 8 k-points) on 16 vCPUs (Intel Xeon).", "r²SCAN single point with band energies, 2 runs (14 atoms, bands at 1 k-point, spin-polarised): 29 s (3×3×3 k-mesh) and 42 s (4×4×4 k-mesh) on 4 vCPUs (Intel Xeon).", "HSE06 single point with band energies, 2 runs (14 atoms, 3×3×3 k-mesh, bands at 2 k-points, spin-polarised): 40 to 45 s each on 16 vCPUs (AMD EPYC).", "PBEsol+U single point, 6 runs (14 atoms, 2×2×2 k-mesh, spin-polarised): 5 to 21 s each on 4 vCPUs, summing to 69 s.", "PBEsol+U search for the lowest filling of the orbitals (14 atoms, 2×2×2 k-mesh, spin-polarised, light settings): 5 s on 4 vCPUs (AMD EPYC 9R45).", "HSE06 single point, 4 runs (6 k-points, spin-polarised, cell with vacuum): from 8.5 min to 18 min (both of those: 42 atoms) on 16 vCPUs, summing to 57 min.", "Together these used 95 vCPU-hours and 13 s of an H100.", "These runs were for 9 cuts of its faces together."]}}